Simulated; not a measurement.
{"formula": "MgFeNpO6", "space_group": "P-31c", "property": "magnetic ground state among collinear orders", "method": {"name": "r²SCAN+U (U = 2.5 eV on Fe)", "program": "dft", "known_error": "On oxides and halides with a U in our tests, it told rightly whether a magnet has a net moment or is an antiferromagnet in 158 of 184, missed measured ordered moments by 0.3 μB on average, and gave an order to 10 of 11 that really have none."}, "notes": ["The moments are spins alone, and a site's is that within a sphere whose radius is about 0.4 of its atom's shortest bond.", "The values with spin–orbit coupling rest on a further run, with no atom moved and the spins started along c. All the others leave it out.", "In our tests on oxides, the gap in r²SCAN with a U missed measured ones by 0.5 eV on average, and was about as often too wide as too narrow.", "With spin–orbit coupling a gap in r²SCAN+U is usually too narrow, so it needn't be nearer the real one than the gap without."], "caution": "Some of these results are doubtful; see the notes after them.", "values": {"magnetic_order": "antiferromagnetic", "kind_of_order_is_decided_in_this_method": true, "net_moment_μB_per_formula_unit": 0.0, "site_moments_μB": {"Fe": [4.04, -4.04], "O": [0.06, -0.06]}, "with_spin_orbit": {"sizes_of_spin_moments_μB": {"Fe": 4.04}}, "without_it_on_the_same_k_points": {"sizes_of_spin_moments_μB": {"Fe": 4.04}}, "list_of_orders": [{"order": "the ground state's order (spins opposed in all of the Fe–Fe pairs at 4.39 Å and 2/3 at 5.21 Å)", "energy_meV_per_magnetic_atom": -15.3}, {"order": "spins opposed in half of the Fe–Fe pairs at 4.39 Å and 2/3 at 5.21 Å", "energy_meV_per_magnetic_atom": -9.5}, {"order": "spins opposed in all of the Fe–Fe pairs at 4.39 Å and none at 5.21 Å", "energy_meV_per_magnetic_atom": -7.3}, {"order": "spins opposed in none of the Fe–Fe pairs at 4.39 Å and 2/3 at 5.21 Å", "energy_meV_per_magnetic_atom": -3.7}, {"order": "parallel spins", "energy_meV_per_magnetic_atom": 0}]}, "structure": {"cell": {"a": 5.206, "c": 8.779}, "sites": [["Mg", "2c", "1/3", "2/3", 0.25], ["Fe", "2b", 0, 0, 0], ["Np", "2d", "2/3", "1/3", 0.25], ["O", "12i", 0.0091, 0.335, 0.6284]], "relaxed_in": "r²SCAN+U (U = 2.5 eV on Fe)", "starting_structure": "a calculated one from the Alexandria database"}, "ground_state": {"method": "r²SCAN+U", "program": "dft", "energy_above_hull_meV_per_atom": 146}, "notes_on_the_results": {"notes": ["By their coarse meshes of k-points, the list's energies can be several meV off.", "Spins are opposed in all of the Fe–Fe pairs at 4.39 Å and in 2/3 at 5.21 Å. The spins form alternating (102) layers, 3.1 Å apart.", "This is the lowest state found from eight collinear starts. The list's distances and energies, per Fe, are from rougher runs with fewer k-points, on the structure relaxed from parallel spins. With the full k-points, and relaxed only where that promised a gain, this state lies 15.2 meV per Fe below parallel spins. Relaxing this order promised next to no gain, so its structure is the one to which the parallel start relaxed. The list leaves out further states, from −3.7 up.", "The ground state's band edges weren't searched for again with spin–orbit coupling, so its gap with that may be too wide."]}}